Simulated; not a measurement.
{"formula": "SrLuCuS3", "space_group": "Cmcm", "property": "elastic stiffness", "method": {"name": "r²SCAN, from the stresses under strains of about 1% with the atoms relaxed, at 0 K", "program": "dft", "known_error": "In our tests of r²SCAN on semiconductors and insulators without moments, the bulk modulus was typically 6% from the measured one (167 crystals), and the shear modulus 4%, mostly too high (57)."}, "notes": ["The constants are the independent ones, in Voigt's notation, with x along a and y in the plane of a and b.", "The first three moduli are a polycrystal's, as Hill's means of Reuss's and Voigt's bounds, and they give the sound speeds and the Debye temperature. The hydrostatic bulk modulus is a single crystal's, in the limit of zero pressure. The minimum conductivity is Cahill's estimate of what vibrations alone would carry in the same solid fully disordered, at high temperature, and isn't the crystal's.", "An elastically stable crystal can still have unstable vibrations.", "The remaining notes are on the crystal's structure and ground state.", "r²SCAN puts Cu's and Ag's filled d levels too high, so such a compound's gap is typically 0.6 to 1.1 eV too narrow, and can close."], "caution": "Some of these results are doubtful; see the notes after them.", "structure": {"cell": {"a": 3.889, "b": 12.977, "c": 10.01}, "sites": [["Sr", "4c", 0, 0.2518, 0.25], ["Lu", "4a", 0, 0, 0], ["Cu", "4c", 0, 0.5283, 0.25], ["S", "4c", 0, 0.9256, 0.25], ["S", "8f", 0, 0.3653, 0.5648]], "relaxed_in": "r²SCAN", "starting_structure": "a measured one from the Crystallography Open Database"}, "values": {"bulk_modulus_GPa": 63.2, "shear_modulus_GPa": 24.4, "young_modulus_GPa": 65.0, "poisson_ratio": 0.33, "elastically_stable": true, "elastic_constants_GPa": {"C11": 148, "C12": 39.7, "C13": 26.6, "C22": 99.1, "C23": 34.3, "C33": 125, "C44": 3.2, "C55": 39.4, "C66": 49.1}, "density_g_per_cm3": 5.55, "hydrostatic_bulk_modulus_GPa": 62.6, "bulk_modulus_bounds_GPa": [62.6, 63.8], "shear_modulus_bounds_GPa": [12.4, 36.5], "universal_anisotropy_index": 9.7, "bulk_over_shear_modulus": 2.59, "young_moduli_along_x_y_z_GPa": [131, 82.3, 112], "linear_compressibilities_along_x_y_z_per_TPa": [4.01, 6.65, 5.31], "longitudinal_sound_speed_km_per_s": 4.15, "transverse_sound_speed_km_per_s": 2.1, "mean_sound_speed_km_per_s": 2.35, "debye_temperature_K": 254, "minimum_lattice_thermal_conductivity_W_per_m_K": 0.61}, "ground_state": {"method": "r²SCAN", "program": "dft", "energy_above_hull_meV_per_atom": 0, "magnetic_order": "none"}, "notes_on_the_results": {"notes": ["The crystal is so anisotropic that its polycrystal's shear modulus, and what follows from that, is only a rough guide.", "The remaining notes are on the crystal's structure and ground state.", "An estimate puts this formula's other structure higher. It rests on a stored DFT result in the DFT code's r²SCAN+rVV10, shifted by a fit to the scale of the DFT code's r²SCAN. Only the shift depends on a structure that a learned potential relaxed."]}, "run_times": {"this_property": ["r²SCAN relaxation in a fixed cell for the elastic constants, 7 runs (12 atoms, 96 k-points): from 12 s (2 steps) to 25 s (4 steps) on 16 vCPUs (AMD EPYC), summing to 2.3 min."]}}